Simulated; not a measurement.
{"formula": "RbNa2Ge2Br7", "space_group": "Imm2", "property": "band gap", "method": {"name": "HSE06, without phonons or spin–orbit coupling, but for the values that name the coupling", "program": "dft", "known_error": "In our tests on 31 oxides and halides of Zn, Cd, Ga, In, Ge, Sn or Sb, HSE06's gap was nearly always narrower than the measured one, by 0.55 eV on average."}, "notes": ["Coordinates of k are in the reciprocal axes of the conventional cell."], "values": {"band_gap_eV": 1.89, "gap_type": "direct", "valence_top_at": "zone-boundary point k = (0.5, 0, 0.5)", "conduction_bottom_at": "zone-boundary point k = (0.5, 0, 0.5)", "least_direct_gap_eV": 1.89, "band_gap_with_spin_orbit_eV": 1.86}, "structure": {"cell": {"a": 5.624, "b": 22.274, "c": 5.771}, "sites": [["Rb", "2a", 0, 0, 0], ["Na", "4d", 0, 0.2506, 0.5044], ["Ge", "4d", 0, 0.3802, 1.0165], ["Br", "2b", 0, 0.5, 0.9551], ["Br", "4d", 0, 0.1171, 0.4881], ["Br", "4d", 0, 0.2522, 1.005], ["Br", "4d", 0, 0.386, 0.4511]], "relaxed_in": "r²SCAN+rVV10", "starting_structure": "a calculated one from the Alexandria database"}, "ground_state": {"method": "r²SCAN+rVV10", "program": "dft", "energy_above_hull_meV_per_atom": 24, "band_gap_eV": 1.5, "magnetic_order": "none"}, "notes_on_the_results": {"notes": ["The conduction bands are as low at the zone-boundary point k = (0.5, 0.5, 0.5), to within 0.01 eV.", "The gap with spin–orbit coupling is HSE06's, less the 0.03 eV that the coupling takes from the gap in r²SCAN on this structure."]}, "run_times": {"this_property": ["HSE06 single point with band energies (12 atoms, 64 k-points, bands at 2 k-points): 20 s on 16 vCPUs (AMD EPYC).", "r²SCAN single point, 2 runs (12 atoms): 5 s (25 k-points) and 11 s (147 k-points) on 4 vCPUs (AMD EPYC).", "r²SCAN single point with band energies (12 atoms, 25 k-points, bands at 53 k-points): 13 s on 16 vCPUs (AMD EPYC).", "r²SCAN single point with band energies (12 atoms, 25 k-points, bands at 11 k-points): 8 s on 4 vCPUs (AMD EPYC).", "r²SCAN+SOC single point with band energies (12 atoms, 25 k-points, with a search for the band edges over many further k-points): 52 s on 16 vCPUs (Intel Xeon).", "Together these used 24 vCPU-minutes.", "Of these, the runs added for a study of the band edges with spin–orbit coupling (methods run: r²SCAN, r²SCAN+SOC) used 19 vCPU-minutes.", "A calculation may also rest on runs that weren't added for it."]}}